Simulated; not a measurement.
{"formula": "Ba5Ge2N6", "space_group": "C2/c", "property": "effective masses", "method": {"name": "r²SCAN without spin–orbit coupling or phonons, as the bare bands' conductivity masses, averaged over each edge's carriers at 300 K", "program": "The DFT code and BoltzTraP2 26.3.1", "known_error": "We have no test on bands as narrow as its holes', whose masses depend strongly on the functional, and whose real carriers often hop as small polarons, while in our tests the electrons' masses of 12 semiconductors were 8% off HSE06's."}, "notes": ["A carrier's mass is the harmonic mean over directions.", "The distance to the next band is the least at one k-point, among the states within 0.1 eV of the edge.", "Coordinates of k are in the reciprocal axes of the conventional cell.", "The remaining notes are on the crystal's structure and ground state.", "The gap in r²SCAN is typically 20 to 30% too narrow, by our tests."], "structure": {"cell": {"a": 10.649, "b": 7.02, "c": 14.287, "beta": 99.68}, "sites": [["Ba", "4e", 0, 0.1121, 0.25], ["Ba", "8f", 0.0532, 0.231, 0.993], ["Ba", "8f", 0.1561, 0.4275, 0.7117], ["Ge", "8f", 0.2248, 0.3672, 0.4248], ["N", "8f", 0.063, 0.4536, 0.3753], ["N", "8f", 0.1494, 0.0616, 0.6469], ["N", "8f", 0.214, 0.0881, 0.4426]], "relaxed_in": "r²SCAN", "starting_structure": "a calculated one from the Materials Project"}, "values": {"electron_mass_mₑ": 0.41, "electron_masses_by_direction_mₑ": {"along b": 0.37, "at 12° from c": 0.42, "at 12° from the normal to the bc plane": 0.46}, "electron_density_of_states_mass_mₑ": 0.39, "effective_density_of_conduction_states_at_300_K_per_cm3": 6.2e+18, "conduction_bottom_at": "Γ", "distance_to_the_next_conduction_band_eV": 0.51, "hole_mass_mₑ": 4.3, "hole_masses_by_direction_mₑ": {"at 11° from [10−1]": 3.0, "along b": 5.1, "at 6° from [101]": 5.8}, "hole_density_of_states_mass_mₑ": 9.5, "effective_density_of_valence_states_at_300_K_per_cm3": 7.4e+20, "valence_top_at": "near k = (0.82, 0.12, −0.29)", "distance_to_the_next_valence_band_eV": 0.0}, "ground_state": {"method": "r²SCAN", "program": "dft", "energy_above_hull_meV_per_atom": 7, "magnetic_order": "none"}, "notes_on_the_results": {"notes": ["The valence band comes within 0.02 eV of its top at a point near k = (0.13, 0, −0.37) too."]}, "run_times": {"this_property": ["r²SCAN single point with band energies, 6 runs (26 atoms, 24 k-points): from 13 s (bands at 26 k-points) to 94 s (bands at 320 k-points) on 16 vCPUs (AMD EPYC), summing to 5.3 min.", "r²SCAN single point with band energies (26 atoms, 24 k-points, bands at 1 k-point): 16 s on 4 vCPUs (AMD EPYC).", "BoltzTraP2, band interpolation and Boltzmann transport (26 atoms, 11 bands, 557 irreducible k-points): 17 s on 4 vCPUs (AMD EPYC).", "Together these used 88 vCPU-minutes."]}}